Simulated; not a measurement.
{"formula": "MnRh5", "space_group": "P4/mmm", "property": "relaxed structure and formation energy", "method": {"name": "r²SCAN", "program": "dft", "known_error": "On magnetic metals in our tests, it missed measured formation enthalpies by 0.08 eV per atom and volumes by 2% on average. Its competing phases and elements may have used any of our builds. Put on one zero, their energies agreed within 0.13 meV per atom in nine of ten, but about one magnetic run in fifty ended in another state."}, "notes": ["A learned potential took the relaxation's first steps, and DFT finished it. No distortion of lower symmetry was looked for, except any that an order of spins or orbitals brings, so the crystal may be unstable against one.", "The hull is built from a list of measured and predicted phases of these elements, in the same method. Most of those were relaxed by a learned potential and then loosely by DFT, which in a few left the potential's cell as it was.", "In our tests the cohesive energies of 22 transition metals missed by 0.4 eV per atom on average, and a compound carries its elements' errors in proportion.", "The states at the Fermi level are averaged over about 0.1 eV.", "A label such as Rh1 counts that element's sites, in the structure's order.", "The formation energy is relative to antiferromagnetic δ-Mn (lower in r²SCAN than its usual form) and fcc Rh.", "r²SCAN can give a metal moments that are too large, or that the real one lacks, and can choose the wrong order."], "structure": {"cell": {"a": 2.699, "c": 11.259}, "sites": [["Mn", "1a", 0, 0, 0], ["Rh", "1d", 0.5, 0.5, 0.5], ["Rh", "2g", 0, 0, 0.3322], ["Rh", "2h", 0.5, 0.5, 0.1633]], "relaxed_in": "r²SCAN", "before_relaxation": {"source": "a calculated one from the Alexandria database", "space_group": "P4/mmm", "cell": {"a": 2.739, "c": 11.213}, "sites": [["Mn", "1a", 0, 0, 0], ["Rh", "1d", 0.5, 0.5, 0.5], ["Rh", "2g", 0, 0, 0.3314], ["Rh", "2h", 0.5, 0.5, 0.1582]]}}, "values": {"formation_energy_eV_per_atom": -0.13, "energy_above_hull_meV_per_atom": 32, "cohesive_energy_eV_per_atom": 5.2, "band_gap_eV": 0.0, "states_at_fermi_level_per_eV_per_atom": 1.02, "unenhanced_sommerfeld_coefficient_mJ_per_K2_per_mol_of_atoms": 2.4, "density_g_per_cm3": 11.53, "volume_Å3_per_atom": 13.67, "magnetic_order": "antiferromagnetic", "kind_of_order_is_decided_in_this_method": true, "net_moment_μB_per_formula_unit": 0.0, "dimensions_of_bonding": 3, "is_polar": false, "nearest_neighbours_Å": {"Mn–Rh": 2.65, "Rh–Rh": 2.69}, "neighbours": {"Mn": "8 Rh at 2.65 Å and 4 Mn at 2.70 Å [cuboctahedron]", "Rh1": "12 Rh (8 at 2.69 and 4 at 2.70 Å) [cuboctahedron]", "Rh2": "12 Rh (8 at 2.69 and 4 at 2.70 Å) [cuboctahedron]", "Rh3": "4 Mn at 2.65 Å and 8 Rh (4 at 2.69 and 4 at 2.70 Å) [cuboctahedron]"}, "lowest_mixture_of_other_formulas": [{"formula": "MnRh7", "space_group": "Fm-3m", "share_of_atoms": 0.889, "formation_energy_eV_per_atom": -0.129, "structure_is_by_analogy": true}, {"formula": "MnRh", "space_group": "Pm-3m", "share_of_atoms": 0.111, "formation_energy_eV_per_atom": -0.42, "structure_is_from": "the Materials Project"}], "energy_above_that_mixture_meV_per_atom": 32}, "notes_on_the_results": {"notes": ["Another structure of this formula, one from Alexandria in space group Cmmm, lies 13 meV per atom below the crystal. That structure has a formation energy of −0.143 eV per atom and 13.7 Å³ per atom, and is listed with 6 atoms in its primitive cell. On its own mesh of k-points, that structure's gap is zero in r²SCAN."]}, "run_times": {"relaxation_and_ground_state": ["The learned potential PET-OMat, first guess at the structure, which DFT may not use (6 atoms): 9 s on 4 vCPUs (AMD EPYC).", "r²SCAN single point, 9 runs (spin-polarised): from 9 s (6 atoms, 98 k-points) to 57 s (12 atoms, 256 k-points, light settings) on 4 vCPUs (Intel Xeon), summing to 3.5 min.", "r²SCAN single point, 5 runs (spin-polarised): from 11 s (24 atoms, 169 k-points, light settings) to 56 s (24 atoms, 324 k-points) on 16 vCPUs, summing to 2.6 min.", "r²SCAN relaxation, 6 runs (spin-polarised): from 6 s (6 atoms, 484 k-points, 6 steps) to 62 s (24 atoms, 324 k-points, 4 steps) on 16 vCPUs, summing to 2.8 min.", "r²SCAN single point with band energies (12 atoms, 648 k-points, bands at 126 k-points, spin-polarised): 22 s on 16 vCPUs (AMD EPYC).", "Together these used 1.8 vCPU-hours."]}}